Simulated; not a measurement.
{"formula": "C16H8F4N2", "space_group": "C2/c", "property": "refractive index and optical absorption", "method": {"name": "r²SCAN+rVV10 by independent particles, moved to HSE06's gap, without excitons, local fields, phonons or spin–orbit coupling", "program": "dft", "known_error": "In our tests on three crystals of molecules or rare-gas atoms the refractive index was 6 to 9% too high, partly because their relaxed cells are denser than the measured ones."}, "notes": ["Local fields, which are strong in a molecule or a molecular ion, would lower the index most along its bonds, and can halve the birefringence.", "The onsets rest on HSE06's gap, which is too narrow in such crystals, and leave out excitons, which lower a real edge and so take back much of that error, or reverse it. In our two tests, that gap lay 0.3 and 0.4 eV above the measured edge of absorption.", "Coordinates of k are in the reciprocal axes of the conventional cell.", "The remaining notes are on the crystal's structure and ground state.", "In a crystal of molecules, the gap in r²SCAN+rVV10 was typically 35 to 45% narrower than by G₀W₀ in our tests."], "values": {"refractive_index_at_long_wavelengths": 1.84, "electronic_permittivity": 3.39, "refractive_index_at_589_nm": 1.9, "refractive_index_at_589_nm_by_polarisation": {"at 28° from a": 1.59, "along b": 1.93, "at 36° from c": 2.15}, "birefringence_at_long_wavelengths": 0.478, "birefringence_at_589_nm": 0.554, "abbe_number": 18, "onset_of_direct_absorption_at_1_per_μm_eV": 4.17, "onset_above_band_gap_eV": 0.04, "onset_of_direct_absorption_at_10_per_μm_eV": 4.34, "direct_absorption_at_589_nm_per_μm": 0, "efficiency_of_an_ideal_solar_cell_0.5_μm_thick_by_direct_absorption_percent": 0.0}, "structure": {"cell": {"a": 16.262, "b": 5.816, "c": 12.192, "beta": 98.57}, "sites": [["C", "8f", 0.001, 0.1832, 0.0703], ["C", "8f", 0.0523, 0.1812, 0.5293], ["C", "8f", 0.055, 0.0017, 0.1035], ["C", "8f", 0.1094, 0.001, 0.7115], ["C", "8f", 0.113, 0.1945, 0.7799], ["C", "8f", 0.1578, 0.1889, 0.2498], ["C", "8f", 0.163, 0.1888, 0.8825], ["C", "8f", 0.2054, 0.1783, 0.3542], ["H", "8f", 0.0765, 0.3462, 0.7545], ["H", "8f", 0.1589, 0.3416, 0.1992], ["H", "8f", 0.1674, 0.337, 0.9372], ["H", "8f", 0.2424, 0.3248, 0.3874], ["N", "8f", 0.2084, 0.0058, 0.9204], ["F", "8f", 0.0038, 0.3627, 0.3622], ["F", "8f", 0.1049, 0.3577, 0.5508]], "relaxed_in": "r²SCAN+rVV10", "starting_structure": "a measured one from the Crystallography Open Database"}, "ground_state": {"method": "r²SCAN+rVV10", "program": "dft", "energy_above_hull_meV_per_atom": 355, "magnetic_order": "none"}, "notes_on_the_results": {"notes": ["Every transition is moved up by 0.84 eV, which makes the least direct gap 4.14 eV, as in HSE06. That is also its band gap, to within 0.02 eV.", "The transition across r²SCAN+rVV10's least direct gap, at a point near k = (0, 0.22, 0), is weak: its Kane energy 2|p|²/m is 0.04 eV, as a mean over polarisations. That is summed over the 2 transitions within about 0.03 eV of the lowest. The first transition at that point whose mean Kane energy is 1 eV or more lies 0.41 eV higher.", "Some polarisation reaches 1 per μm at 4.15 eV, and at 4.34 eV all of them do, a spread of 0.20 eV. The first polarisation lies along b and the last at 18° from a, 90° apart.", "Up to 11 eV, the mean ε₂, smoothed by 0.1 eV, has peaks of 6.3 at 4.6 eV, 6.2 at 6.4 eV and 1.1 at 7.9 eV.", "The remaining notes are on the crystal's structure and ground state.", "Its volume ends 8% smaller than in the measured structure from which it began. The calculation leaves out thermal and zero-point expansion."]}, "run_times": {"this_property": ["HSE06 single point with band energies (60 atoms, 12 k-points, bands at 6 k-points): 22 s on 16 vCPUs (AMD EPYC).", "r²SCAN+rVV10 single point with independent-particle optics (60 atoms, 30 k-points, 251 bands, k·p interpolation between the k-points): 25 s on 16 vCPUs (AMD EPYC).", "r²SCAN+rVV10 single point with independent-particle optics (60 atoms, 30 k-points, 1 k-point for the optics, 83 empty bands): 41 s on 16 vCPUs (Intel Xeon).", "Together these used 23 vCPU-minutes."]}}